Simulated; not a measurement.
{"formula": "MgBe2Te3", "space_group": "Cc", "property": "point defect", "of": {"defect": "Al on Be's site", "site": ["Be", "4a", 0.497, 0.2427, 0.9929]}, "method": {"name": "DD-RSH-CAM supercell at one k-point, with the atoms held where r²SCAN+rVV10 left them after a search in PBEsol, and corrected for its size", "program": "VASP 6.6.1, with our DFT code for the band gap and the permittivities, and pydefect 0.10.1 for the correction", "known_error": "Seventeen donors' levels were 0.19 eV from measured ones on average, but the six deeper than 0.1 eV were 0.4 off and the worst 1.7."}, "notes": ["Charges from +1 to −1 were calculated, in a supercell of 48 atoms whose images lie 11.0 Å apart. There, at one mean-value k-point, away from Γ, VASP relaxed 13 defect structures with PBEsol, and then, with r²SCAN+rVV10, the best at each charge that the defect held. A relaxation stops, often at its first step in the second functional, once it is predicted to gain under 4 meV more in the first or 8 meV in the second, and that gain is counted. One that runs out of steps may have up to 50 meV left. The size correction (after Kumagai and Oba) uses a static permittivity of 8.2 to 8.3 by axis. Of two sites it is on the one that is lowest at a charge of +1, by 0.03 eV in PBEsol. Its other charges were started only there, and on another site its levels may differ.", "VASP then ran DD-RSH-CAM on four of the defect's structures and on the perfect cell, with the atoms held. Those are the states that were stable in r²SCAN or might become so, and the hybrid hasn't tested any other charge. The valence-band top is the perfect cell's highest level, moved by r²SCAN's step from its k-point to the true top, and the gap of 3.1 eV is DD-RSH-CAM's by our DFT code. These values leave out spin–orbit coupling, which narrows the ground state's gap by 0.26 eV. DD-RSH-CAM's share of exact exchange falls from 100% at short range to 16% at long range, which is the inverse of the crystal's electronic permittivity, and is half way between at 0.4 Å.", "Only the nearest neighbours are listed, so longer bonds may be left out.", "The remaining notes are on the crystal's structure and ground state.", "The gap in r²SCAN+rVV10 is typically 20 to 30% too narrow, by our tests.", "With spin–orbit coupling a gap in r²SCAN+rVV10 is usually too narrow, so it needn't be nearer the real one than the gap without."], "values": {"host_band_gap_eV": 3.09, "stable_charges": [1, -1], "further_charges_may_be_stable": true, "transition_levels": [{"charges": "+1/-1", "above_valence_band_eV": 2.53, "below_conduction_band_eV": 0.57}]}, "structure": {"cell": {"a": 7.219, "b": 12.614, "c": 7.152, "beta": 108.58}, "sites": [["Mg", "4a", 0, 0.0862, 0], ["Be", "4a", 0.0011, 0.4165, 0.9937], ["Be", "4a", 0.497, 0.2427, 0.9929], ["Te", "4a", 0.3554, 0.3986, 0.0976], ["Te", "4a", 0.3602, 0.233, 0.6262], ["Te", "4a", 0.4034, 0.08, 0.1295]], "relaxed_in": "r²SCAN+rVV10", "starting_structure": "a calculated one from the Alexandria database"}, "ground_state": {"method": "r²SCAN+rVV10", "program": "our DFT code", "energy_above_hull_meV_per_atom": 45, "magnetic_order": "none"}, "notes_on_the_results": {"notes": ["As the Fermi level rises through the gap, the defect's charge goes from +1 to −1. (+1/−1) lies 2.53 eV above the valence-band top and 0.57 eV below the conduction-band bottom. It takes more than one electron at once, but there the charge 0 lies 0.06 eV higher, so near that a negative U isn't shown.", "Counting from the valence-band top, the study from r²SCAN+rVV10's energies, in HSE06's gap of 2.8 eV, has (+1/0) at 2.24 eV; (0/−1) at 2.42 eV. That puts (+1/0) 0.52 eV and (0/−1) 0.34 eV below HSE06's conduction-band bottom. That study's energy at a charge of 0 isn't plain r²SCAN's, whose self-interaction tends to spread a carrier. The trapped electron's energy is taken from its orbital, as calculated in the same structure without that carrier. Not all of that study's levels are settled.", "At a charge of +1, it has 4 Te at 2.59 to 2.63 Å, where Be had 4 Te at 2.44 to 2.51 Å. At a charge of −1, it has 3 Te at 2.68 to 2.81 Å, 2 Mg at 2.79 to 3.01 Å and 1 Be at 3.21 Å, where Be had 4 Te at 2.44 to 2.51 Å (of which 1 Te is now 4.07 Å away), and lies 1.7 Å off the site.", "With self-interaction taken out, the study in r²SCAN traps an electron 0.52 eV from the conduction-band bottom, at a charge of 0. Methods can differ by half an eV or more on such a carrier, even on one structure."]}, "run_times": {"this_property": ["Our DFT code, r²SCAN DFPT permittivity and Born charges with their ground state (12 atoms, 60 k-points, further k-points of its own for the field's response): 4 s on one H100 GPU.", "Our DFT code, RPA@r²SCAN dielectric matrix at one q-point with its ground state (12 atoms, 3 k-points, 1,287 empty bands, 150 eV screening cutoff): 50 s on 16 vCPUs (AMD EPYC).", "Our DFT code, DD-RSH-CAM single point (12 atoms, 36 k-points): 71 s on 16 vCPUs (AMD EPYC).", "Our DFT code, DD-RSH-CAM's screened stand-in single point with band energies (12 atoms, 36 k-points, bands at 1 k-point): 2.0 min on 16 vCPUs (Intel Xeon).", "Our DFT code, r²SCAN single point, 2 runs (12 atoms): 15 s (36 k-points) and 30 s (135 k-points) on 4 vCPUs (AMD EPYC).", "Our DFT code, r²SCAN single point with band energies (12 atoms, 36 k-points, bands at 79 k-points): 15 s on 16 vCPUs (AMD EPYC).", "Our DFT code, r²SCAN single point with band energies, 2 runs (12 atoms, 36 k-points): 17 s (bands at 8 k-points) and 21 s (bands at 20 k-points) on 4 vCPUs (AMD EPYC).", "Our DFT code, HSE06 single point with band energies (12 atoms, 36 k-points, bands at 1 k-point): 4.2 min on 16 vCPUs (Intel Xeon).", "Our DFT code, r²SCAN single point with band energies (12 atoms, 4×4×4 k-mesh, bands at 4 k-points): 16 s on 4 vCPUs (Intel Xeon 6975P-C).", "Our DFT code, r²SCAN DFPT Γ-point phonons, permittivity and Born charges with their ground state (12 atoms, 60 k-points, further k-points of its own for the field's response): 6.7 min on 4 vCPUs (Intel Xeon Platinum 8488C).", "pydefect, finite-size charge corrections, 18 runs: 2 to 3 s each on 4 vCPUs (AMD EPYC), summing to 37 s.", "Its runs, timed or not, include those on the perfect crystal, and the semilocal search for the defect's structures."]}}